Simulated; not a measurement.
{"formula": "Rb5LaMo4O16", "space_group": "P2/m", "property": "refractive index and optical absorption", "method": {"name": "r²SCAN by independent particles, moved to HSE06's gap, without excitons, local fields, phonons or spin–orbit coupling", "program": "dft", "known_error": "In our tests on 54 crystals with direct gaps over 1.2 eV, it missed the refractive index measured below the gap by 3% on average, while Abbe numbers were about a quarter too high, and absorption near the edge was often only half the measured."}, "notes": ["r²SCAN misplaces the f levels of La, so the transitions from or to them are unreliable.", "The onsets share the error of HSE06's gap. In our tests on 35 oxides of early transition metals to which it gave over 4 eV, HSE06's gap was always wider than the measured one, mostly an edge of absorption, by 1.0 eV on average.", "Coordinates of k are in the reciprocal axes of the conventional cell.", "The remaining notes are on the crystal's structure and ground state.", "In a wide-gap oxide of Ti, V, Nb, Ta, Mo or W, the gap in r²SCAN is typically 0 to 15% below the measured edge of absorption, by our tests."], "structure": {"cell": {"a": 8.11, "b": 6.185, "c": 9.95, "beta": 107.6}, "sites": [["Rb", "1a", 0, 0, 0], ["Rb", "2m", 0.4147, 0, 0.8104], ["Rb", "2n", 0.1391, 0.5, 0.7084], ["La", "1h", 0.5, 0.5, 0.5], ["Mo", "2m", 0.1951, 0, 0.4063], ["Mo", "2n", 0.292, 0.5, 0.0983], ["O", "2m", 0.0308, 0, 0.6641], ["O", "2m", 0.2837, 0, 0.2683], ["O", "2n", 0.1108, 0.5, 0.159], ["O", "2n", 0.4827, 0.5, 0.253], ["O", "4o", 0.275, 0.2399, 0.5078], ["O", "4o", 0.2912, 0.2715, 0.9932]], "relaxed_in": "r²SCAN", "starting_structure": "a guess, made by putting other elements into another crystal's structure, and relaxing or resizing it with learned potentials"}, "values": {"refractive_index_at_long_wavelengths": 1.83, "electronic_permittivity": 3.34, "refractive_index_at_589_nm": 1.86, "refractive_index_at_589_nm_by_polarisation": {"along b": 1.85, "at 51° from a": 1.85, "at 33° from c": 1.89}, "birefringence_at_long_wavelengths": 0.033, "birefringence_at_589_nm": 0.035, "abbe_number": 34, "onset_of_direct_absorption_at_1_per_μm_eV": 5.56, "onset_above_band_gap_eV": 0.15, "onset_of_direct_absorption_at_10_per_μm_eV": 5.89, "direct_absorption_at_589_nm_per_μm": 0, "efficiency_of_an_ideal_solar_cell_0.5_μm_thick_by_direct_absorption_percent": 0.0}, "ground_state": {"method": "r²SCAN", "program": "dft", "energy_above_hull_meV_per_atom": 0, "magnetic_order": "none"}, "notes_on_the_results": {"notes": ["Every transition is moved up by 1.08 eV, which makes the least direct gap 5.49 eV, as in HSE06. The band gap in HSE06 is 5.41 eV, and without phonons nothing is absorbed between the two.", "The transition across r²SCAN's least direct gap, at a point near k = (0.4, 0, −0.4), is forbidden or nearly so: its Kane energy 2|p|²/m is under 0.01 eV. The first transition at that point whose mean Kane energy is 1 eV or more lies 0.64 eV higher.", "The polarisations' onsets lie close together: their spread, from where one reaches 1 per μm to where all do, is 0.06 eV.", "Up to 12 eV, the mean ε₂, smoothed by 0.1 eV, has peaks of 6.5 at 6.4 eV, 5.3 at 9.0 eV and 3.3 at 11.0 eV."]}, "run_times": {"this_property": ["HSE06 single point with band energies (26 atoms, 12 k-points, bands at 8 k-points): 19 s on 16 vCPUs (AMD EPYC).", "r²SCAN single point with independent-particle optics (26 atoms, 36 k-points, 18-point k-mesh for the optics, 230 bands, k·p interpolation between the k-points): 3.5 min on 4 vCPUs (Intel Xeon).", "r²SCAN single point with independent-particle optics (26 atoms, 36 k-points, 1 k-point for the optics, 83 empty bands): 92 s on 4 vCPUs (Intel Xeon).", "Together these used 25 vCPU-minutes."]}}